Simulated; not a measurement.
{"formula": "SrLaAgSeS2", "space_group": "Cmcm", "property": "large polarons", "method": {"name": "r²SCAN+rVV10, by Fröhlich's model and Feynman's solution of it, from the band masses, the Born charges and the vibrations at Γ, with the response to a field in r²SCAN", "program": "dft", "known_error": "In our tests on six simple semiconductors and halides, the electrons' coupling lay within 20% of the value that follows from measurements in five (listed by Devreese, arXiv:cond-mat/0004497) and was half of it in CuCl (whose measured phonon we took from memory), and holes, edges of d or f bands and compounds of Pb, Bi or Po weren't tested."}, "notes": ["Spin–orbit coupling is left out. Where an edge is made of the levels of Se, other than s levels, it can change that carrier's mass severalfold, and the other values change with the mass.", "Masses are in electron masses, at the polar phonons' energy from each band edge, and α is the Fröhlich coupling. The model leaves out short-range forces, which can trap a carrier whatever its α.", "Here k is in the reciprocal vectors of the cell that is given.", "The remaining notes are on the crystal's structure and ground state.", "r²SCAN+rVV10 puts Cu's and Ag's filled d levels too high, so such a compound's gap is typically 0.6 to 1.1 eV too narrow, and can close."], "structure": {"cell": {"a": 4.162, "b": 13.539, "c": 11.029}, "sites": [["Ag", "4c", 0, 0.4778, 0.25], ["Sr", "4c", 0, 0.7649, 0.25], ["La", "4a", 0, 0, 0], ["Se", "4c", 0, 0.0979, 0.25], ["S", "8f", 0, 0.3621, 0.0721]], "relaxed_in": "r²SCAN+rVV10", "starting_structure": "a calculated one from the Open Quantum Materials Database"}, "values": {"electron_frohlich_coupling": 2.66, "electron_polaron_binding_meV": 75, "electron_polaron_mass_m_e": 2.1, "hole_frohlich_coupling": 2.52, "hole_polaron_binding_meV": 71, "hole_polaron_mass_m_e": 2.1, "mean_longitudinal_polar_phonon_meV": 27}, "ground_state": {"method": "r²SCAN+rVV10", "program": "dft", "energy_above_hull_meV_per_atom": 67, "magnetic_order": "none"}, "notes_on_the_results": {"notes": ["ε∞ is 5.81 and ε₀ is 14.8, and 1/ε∞ − 1/ε₀, as a mean over directions, is 0.104. The longitudinal polar modes that screen most lie between 19 and 34 meV.", "Electrons, at the zone-boundary point k = (0, 1, 0): the conductivity mass is 1.1, and α uses ⟨√m⟩² = 1.3. Summed over the polar modes, α is 2.66, and with a mean phonon of 27 meV the length √(ħ/2mω) is 10.6 Å. The polaron is bound by 74.8 meV, and its mass is 2.1. With the band's anisotropy, the coupling is taken to add to the polaron's mass as α = 3.03 would in a round band. By direction and band, the masses run from about 0.61 to 2.8 or more, so one mass stands for them only roughly.", "Holes, at Γ: the conductivity mass is 1.1, and α uses ⟨√m⟩² = 1.1, over 2 bands. Summed over the polar modes, α is 2.52, and with a mean phonon of 27 meV the length √(ħ/2mω) is 11.0 Å. The polaron is bound by 71.2 meV, and its mass is 2.1. With the band's anisotropy, the coupling is taken to add to the polaron's mass as α = 2.96 would in a round band. The bands' mixing, which is left out, would make the polaron heavier. By direction and band, the masses run from about 0.30 to 3.6 or more, so one mass stands for them only roughly."]}, "run_times": {"this_property": ["r²SCAN+rVV10 finite-difference Γ-point phonons with their ground state (12 atoms, 81 k-points): 3.1 min on 16 vCPUs (Intel Xeon).", "r²SCAN DFPT permittivity and Born charges with their ground state (12 atoms, 81 k-points, further k-points of its own for the field's response): 34 s on 16 vCPUs (AMD EPYC).", "r²SCAN+rVV10 single point with band energies, 2 runs (12 atoms, 40 k-points, bands at 56 k-points): 6 to 8 s each on 16 vCPUs (AMD EPYC).", "Together these used 62 vCPU-minutes."]}}